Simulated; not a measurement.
{"formula": "CaCo2CP", "space_group": "Cmcm", "property": "orbital make-up of the electronic states", "method": {"name": "r²SCAN, with Löwdin's projections of the states", "program": "our DFT code", "known_error": "In our tests on 61 crystals, our DFT code and VASP agreed within 0.05 eV on a centre and 1 point on a share nine times in ten, but another choice of orbitals often changes a share by 10 to 60% of itself, and typically moves a centre by 0.1 eV, or by 0.3 for an early metal's d and 0.7 for a metal's p."}, "notes": ["Our DFT code projects the states on free atoms' orbitals, made orthogonal by Löwdin's method, and our own script averages over energy, so counts and shares are approximate.", "A shell's centre is the mean energy of the middle 80% of its filled states, over all its element's atoms, and its marks are the means around their 10% and 90% points. Its count includes its share of the bonds, so a formally empty shell has one too.", "Energies are from the Fermi level, and states are counted down to −12 eV, or −17 for C 2p and P 3p. A shell may have gaps between its marks, so its centre is a mean and needn't be a level. Weight in a distant band can pull a mark far out, and the centre too.", "Densities of states are of both spins, and are converged to about 5%, except beside narrow peaks and in dips. Those at the Fermi level are averaged over about 0.1 eV, so beside a steep edge they take in its tail.", "The rest of the states lies in shells that aren't named, such as most elements' outer s, or in no orbital, as between the atoms. Most metals' empty p shells aren't projected on, so their neighbours' counts and shares take in part of that weight.", "The empty d shell of Ca is projected on for the shares, and not for the counts.", "The d shell of Ca is wide enough to take in part of the neighbours' states, so its weight at the Fermi level can be too high.", "The remaining notes are on the crystal's structure and ground state.", "r²SCAN puts the magnetic metals Cr, Fe and Co too low in energy beside many of their compounds, so one that has been made can seem unstable, most of all where that element is among its competing phases."], "structure": {"cell": {"a": 3.711, "b": 10.261, "c": 6.547}, "sites": [["Ca", "4c", 0, 0.4514, 0.25], ["Co", "8f", 0, 0.1644, 0.0546], ["C", "4a", 0, 0, 0], ["P", "4c", 0, 0.731, 0.25]], "relaxed_in": "r²SCAN", "starting_structure": "a calculated one from the Alexandria database"}, "values": {"filled_shells": {"Co 3d": {"electrons_per_atom": 7.9, "centre_eV": -2.49, "lower_mark_eV": -5.0, "upper_mark_eV": -0.9}, "C 2p": {"electrons_per_atom": 3.3, "centre_eV": -4.09, "lower_mark_eV": -5.5, "upper_mark_eV": -1.7}, "P 3p": {"electrons_per_atom": 3.9, "centre_eV": -4.79, "lower_mark_eV": -6.5, "upper_mark_eV": -2.1}}, "states_at_the_fermi_level_per_eV_per_atom": 0.32, "mean_states_per_eV_per_atom_in_ranges_from_the_fermi_level": {"−1.5 to 0 eV": 0.72, "−0.3 to 0 eV": 0.37, "0 to 0.3 eV": 0.27, "0 to 1.5 eV": 0.57}, "shares_at_the_fermi_level_percent": {"Co 3d": 63, "C 2p": 12, "Ca 3d": 9, "P 3p": 9, "the rest": 7}, "states_at_the_fermi_level_per_eV_per_atom_of_its_element": {"Ca 3d": 0.15, "Co 3d": 0.5, "C 2p": 0.2, "P 3p": 0.14}}, "ground_state": {"method": "r²SCAN", "program": "our DFT code", "energy_above_hull_meV_per_atom": 120, "magnetic_order": "none"}, "notes_on_the_results": {"notes": ["Within 1.5 eV of the Fermi level the density of states, per eV and atom and averaged over about 0.1 eV, is highest (1.34) at −1.15 eV. It stays above half of that from −2.78 to −0.93 eV, which reaches beyond those 1.5 eV. Within 1.5 eV of the Fermi level it is lowest (0.25) at +0.25 eV."]}, "run_times": {"this_property": ["Our DFT code, r²SCAN single point with density of states, 2 runs (10 atoms, 600 k-points, 3,610-point k-mesh for the density of states): 27 to 28 s each on 16 vCPUs (AMD EPYC).", "Of these, the runs added for the analysis of the shells (methods run: r²SCAN) used 7.2 vCPU-minutes.", "Of these, the runs added for the analysis of the Fermi level (methods run: r²SCAN) used 7.5 vCPU-minutes.", "A calculation may also rest on runs that weren't added for it."]}}